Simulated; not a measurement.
{"series": "Scattering at the faces of W (bcc), with one adsorbed N in the cell", "what_changes": "the face", "about": "These values are gathered from the members' own records, and the series may have further members that aren't given here. A pair of members is compared in the methods that have both. The methods disagree on it if two put it in opposite orders, each by more than any stated margin, and it's otherwise too close to tell if one is within that margin. Signs are counted likewise. A percentage is null where the mean size is within the margin. Agreement between methods doesn't show that they're right.", "quantities": [{"quantity": "the defect's cross-section, in Å²", "methods_and_checks": ["Plane-wave PAW DFT in the DFT code gave the probabilities with which the face reflects each Bloch state at the Fermi level of a half-infinite crystal into each other one. Boltzmann's equation then gave what that costs a current along the face, with the crystal's own band velocities and one mean free path for all states. Nothing is fitted. Structures were relaxed in r²SCAN (with rVV10 under a sheet), in cells about 1 nm wide, but for steps and ordered layers. A learned potential first relaxed any defects and roughness, and annealed or melted any cover that was laid at random, which may have ordered. All methods share those structures. Faces and their endings were chosen by their geometry, and not by their energies. drift_lost is 0 for a face that keeps every electron's velocity along it, and 1 for a diffuse one, and it passes 1 where electrons are turned back. One minus it is the specularity that gives a thick film the same resistivity under Fuchs' boundary condition on this crystal's own Fermi surface. That isn't the one that the free-electron formula would fit, nor the share that keeps its wavevector. The added resistivity times the thickness is for one such face on a film that is much thicker than the mean free path, and doesn't depend on that path. Both are means over the current's directions in the face, unless one is named. A point defect's cross-section is the rise in drift_lost over the flat bare face's, times the area for each defect. The atoms are frozen. Left out are roughness on scales beyond the cell, any conduction by surface states or by a covering layer itself, collisions while an electron lingers at the face, and a thin film's own quantised bands. This method missed its lab check. The main method differed from 14 measured rises in resistivity of thin single-crystal films, of 6 elemental metals, by a factor of 1.8 on average (all too low), with a guessed roughness or cover and the other face diffuse. In the one magnet it was over fourfold too low. It differed from 12 measured effects of covering or roughening a face by a factor of 2.0 on average, and on differences between one metal's covers did hardly better than predicting none. Nearly all of those measurements are from one laboratory. No compound has a firm check. Earlier calculations of scattering at faces missed too. For adsorbates in eight small cells, a cutoff of 570 eV, a thicker slab and a denser self-consistent mesh each moved drift_lost by at most 1.5%, four times the summed k-points by at most 3% (but one bare face's by 7%), and a deeper and finer relaxation by at most 6%. Cells 1.5 times as wide moved it by at most 3% for four rough faces and by +13% for an oxidised one, and raised four lone adsorbates' cross-sections by 0 to 23%. A smearing of 0.2 eV can itself change a face's reflections. Quantum wave packets, in tight-binding models fitted to DFT, were run on wide unrelaxed films 4 to 10 nm thick, with a lifetime of 15 fs. Their rise over the bulk's resistivity was the following multiple of this model's for the same finite film: 1.07 to 1.4 for rough Cu(111) and Cu(100), 1.4 to 1.6 for rough Rh(111), 1.6 to 2.4 for rough Mo(100), 0.8 to 0.9 for flat Cu(111), 1.2 to 1.3 for flat Rh(111), and 1.6 to 1.9 for flat Mo(100). On flat Cu(100) they gave a rise of 2 to 4%, where this model gives under 0.5%."], "members": [{"member": "W(110)", "note": "It has one in each 114 Å².", "r²SCAN": 35.3, "PBEsol": 33.3, "LAK": 33.8, "PBEsol+SOC": 35.1}, {"member": "W(100)", "note": "It has one in each 161 Å². In this cell the flat bare face is reconstructed, with its outermost atoms 0.27 Å rms off the crystal's period. It may differ in another cell or when warm.", "r²SCAN": 35.2, "PBEsol": 30.0, "LAK": 44.4, "PBEsol+SOC": 32.2}], "agreement": {"margin": 1.5, "all methods": {"on_each_member's_sign": {"agree": 2, "disagree": 0}, "on_each_pair's_order": {"agree": 0, "disagree": 1}}, "PBEsol against r²SCAN": {"on_each_member's_sign": {"agree": 2, "disagree": 0}, "on_each_pair's_order": {"agree": 0, "disagree": 0, "too_close_to_tell": 1}, "mean_difference": -3.6, "mean_absolute_difference_as_percent_of_the_mean_size": 10.2, "mean_absolute_difference_in_changes_between_members_as_percent_of_their_mean_size": null}, "LAK against r²SCAN": {"on_each_member's_sign": {"agree": 2, "disagree": 0}, "on_each_pair's_order": {"agree": 0, "disagree": 0, "too_close_to_tell": 1}, "mean_difference": 3.85, "mean_absolute_difference_as_percent_of_the_mean_size": 15.2, "mean_absolute_difference_in_changes_between_members_as_percent_of_their_mean_size": null}, "PBEsol+SOC against r²SCAN": {"on_each_member's_sign": {"agree": 2, "disagree": 0}, "on_each_pair's_order": {"agree": 0, "disagree": 0, "too_close_to_tell": 1}, "mean_difference": -1.6, "mean_absolute_difference_as_percent_of_the_mean_size": 4.5, "mean_absolute_difference_in_changes_between_members_as_percent_of_their_mean_size": null}}}, {"quantity": "the rise in resistivity times thickness for one defect on each nm², in µΩ cm nm", "methods_and_checks": ["Plane-wave PAW DFT in the DFT code gave the probabilities with which the face reflects each Bloch state at the Fermi level of a half-infinite crystal into each other one. Boltzmann's equation then gave what that costs a current along the face, with the crystal's own band velocities and one mean free path for all states. Nothing is fitted. Structures were relaxed in r²SCAN (with rVV10 under a sheet), in cells about 1 nm wide, but for steps and ordered layers. A learned potential first relaxed any defects and roughness, and annealed or melted any cover that was laid at random, which may have ordered. All methods share those structures. Faces and their endings were chosen by their geometry, and not by their energies. drift_lost is 0 for a face that keeps every electron's velocity along it, and 1 for a diffuse one, and it passes 1 where electrons are turned back. One minus it is the specularity that gives a thick film the same resistivity under Fuchs' boundary condition on this crystal's own Fermi surface. That isn't the one that the free-electron formula would fit, nor the share that keeps its wavevector. The added resistivity times the thickness is for one such face on a film that is much thicker than the mean free path, and doesn't depend on that path. Both are means over the current's directions in the face, unless one is named. A point defect's cross-section is the rise in drift_lost over the flat bare face's, times the area for each defect. The atoms are frozen. Left out are roughness on scales beyond the cell, any conduction by surface states or by a covering layer itself, collisions while an electron lingers at the face, and a thin film's own quantised bands. This method missed its lab check. The main method differed from 14 measured rises in resistivity of thin single-crystal films, of 6 elemental metals, by a factor of 1.8 on average (all too low), with a guessed roughness or cover and the other face diffuse. In the one magnet it was over fourfold too low. It differed from 12 measured effects of covering or roughening a face by a factor of 2.0 on average, and on differences between one metal's covers did hardly better than predicting none. Nearly all of those measurements are from one laboratory. No compound has a firm check. Earlier calculations of scattering at faces missed too. For adsorbates in eight small cells, a cutoff of 570 eV, a thicker slab and a denser self-consistent mesh each moved drift_lost by at most 1.5%, four times the summed k-points by at most 3% (but one bare face's by 7%), and a deeper and finer relaxation by at most 6%. Cells 1.5 times as wide moved it by at most 3% for four rough faces and by +13% for an oxidised one, and raised four lone adsorbates' cross-sections by 0 to 23%. A smearing of 0.2 eV can itself change a face's reflections. Quantum wave packets, in tight-binding models fitted to DFT, were run on wide unrelaxed films 4 to 10 nm thick, with a lifetime of 15 fs. Their rise over the bulk's resistivity was the following multiple of this model's for the same finite film: 1.07 to 1.4 for rough Cu(111) and Cu(100), 1.4 to 1.6 for rough Rh(111), 1.6 to 2.4 for rough Mo(100), 0.8 to 0.9 for flat Cu(111), 1.2 to 1.3 for flat Rh(111), and 1.6 to 1.9 for flat Mo(100). On flat Cu(100) they gave a rise of 2 to 4%, where this model gives under 0.5%."], "members": [{"member": "W(110)", "note": "It has one in each 114 Å².", "r²SCAN": 5.14, "PBEsol": 4.47, "LAK": 5.52, "PBEsol+SOC": 5.53}, {"member": "W(100)", "note": "It has one in each 161 Å². In this cell the flat bare face is reconstructed, with its outermost atoms 0.27 Å rms off the crystal's period. It may differ in another cell or when warm.", "r²SCAN": 6.84, "PBEsol": 5.19, "LAK": 10.17, "PBEsol+SOC": 6.5}], "agreement": {"margin": 0.2, "all methods": {"on_each_member's_sign": {"agree": 2, "disagree": 0}, "on_each_pair's_order": {"agree": 1, "disagree": 0}}, "PBEsol against r²SCAN": {"on_each_member's_sign": {"agree": 2, "disagree": 0}, "on_each_pair's_order": {"agree": 1, "disagree": 0}, "mean_difference": -1.16, "mean_absolute_difference_as_percent_of_the_mean_size": 19.4, "mean_absolute_difference_in_changes_between_members_as_percent_of_their_mean_size": 57.6}, "LAK against r²SCAN": {"on_each_member's_sign": {"agree": 2, "disagree": 0}, "on_each_pair's_order": {"agree": 1, "disagree": 0}, "mean_difference": 1.85, "mean_absolute_difference_as_percent_of_the_mean_size": 31.0, "mean_absolute_difference_in_changes_between_members_as_percent_of_their_mean_size": 173.5}, "PBEsol+SOC against r²SCAN": {"on_each_member's_sign": {"agree": 2, "disagree": 0}, "on_each_pair's_order": {"agree": 1, "disagree": 0}, "mean_difference": 0.025, "mean_absolute_difference_as_percent_of_the_mean_size": 6.1, "mean_absolute_difference_in_changes_between_members_as_percent_of_their_mean_size": 42.9}}}]}